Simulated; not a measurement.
{"formula": "Sc4MgAg3", "space_group": "Pmmm", "property": "plasma frequency and Fermi velocity", "method": {"name": "r²SCAN", "program": "The DFT code and BoltzTraP2 26.3.1", "known_error": "In our tests on 28 metals, its plasma frequencies missed the measured ones by 13% in the median and were mostly too high, most of all in the magnets Fe and FeSn, at 1.7 and 2.6 times the measured."}, "notes": ["BoltzTraP2 interpolated the bands from 1458 irreducible k-points. The sums over the Fermi surface are at 300 K, without spin–orbit coupling. The plasma frequency is Drude's, unscreened. All electrons are taken to have one mean free path λ, which isn't calculated. Correlations that make electrons heavier are left out."], "values": {"plasma_frequency_eV": 3.76, "rms_fermi_velocity_1e5_m_per_s": 3.67, "resistivity_times_mean_free_path_1e-16_ohm_m2": 13.9, "lowest_plasma_frequency_eV": 3.46, "highest_plasma_frequency_eV": 4.26, "resistivity_times_mean_free_path_along_best_axis_1e-16_ohm_m2": 11.8, "resistivity_times_mean_free_path_along_worst_axis_1e-16_ohm_m2": 16.0}, "structure": {"cell": {"a": 3.464, "b": 4.877, "c": 9.74}, "sites": [["Sc", "1a", 0, 0, 0], ["Sc", "1c", 0, 0, 0.5], ["Sc", "2r", 0, 0.5, 0.26], ["Mg", "1f", 0.5, 0.5, 0], ["Ag", "1h", 0.5, 0.5, 0.5], ["Ag", "2s", 0.5, 0, 0.2409]], "relaxed_in": "r²SCAN", "starting_structure": "a calculated one from the Alexandria database"}, "ground_state": {"method": "r²SCAN", "program": "dft", "energy_above_hull_meV_per_atom": 10, "magnetic_order": "none"}, "notes_on_the_results": {"notes": ["The plasma frequency is 4.26 eV along a, 3.49 along c and 3.46 along b, with a root mean square of 3.76. On their own k-mesh, these sums have 0.82 states per eV and atom at the Fermi level.", "The resistivity times λ is 11.8 × 10⁻¹⁶ Ω m² along a, 14.5 along b and 16.0 along c, with a harmonic mean of 13.9."]}, "run_times": {"this_property": ["r²SCAN single point with band energies (8 atoms, 270 k-points, bands at 90 k-points): 17 s on 4 vCPUs (AMD EPYC).", "r²SCAN single point with band energies, 7 runs (8 atoms, 270 k-points): from 7 s (bands at 216 k-points) to 18 s (bands at 320 k-points) on 16 vCPUs, summing to 94 s.", "BoltzTraP2, band interpolation and Boltzmann transport, 4 runs (8 atoms, 8 bands): from 5 s (90 irreducible k-points) to 15 s (1,458 irreducible k-points) on 4 vCPUs (Intel Xeon), summing to 31 s.", "Together these used 28 vCPU-minutes."]}}